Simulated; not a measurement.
{"formula": "La2SiO5", "space_group": "C2/c", "property": "lattice thermal conductivity", "of": {"temperature_K": 600}, "method": {"name": "the phonons' Boltzmann equation with three-phonon, four-phonon and isotope scattering, and wave-like tunnelling between branches, on forces from r²SCAN", "program": "The DFT code, phono3py 4.13 and FourPhonon 1.3, with our own scripts for the force constants", "known_error": "In our test of r²SCAN near 300 K on 7 crystals with such strongly damped phonons, it was typically a factor of 1.4 from the measured value, and mostly too low."}, "notes": ["The crystal is taken as perfectly ordered, and any mixing of its elements on one kind of site, as in a solid solution, would usually lower the conductivity, and greatly if their masses differ widely.", "The conductivity is a mean over directions, for the perfect lattice as it is at 0 K, whether or not that survives to this temperature.", "The force constants were fitted to the forces in 70 randomly displaced supercells, with Born charges found by perturbation theory with r²SCAN.", "The strongest bonds set the cubic forces' share, which says little of a loosely held atom.", "The carriers' medians are weighted by the heat that each mode carries, and that of the free path needn't be the product of the other two. These medians follow whichever modes still carry the heat, so more scattering can raise them.", "Branches are counted from the lowest at each wavevector.", "The phonons' mesh has 90 wavevectors, and a listed mode's share of the heat is that of all its equivalent wavevectors together. The modes nearest Γ also stand for the longer waves that the mesh misses, so their shares, and those of the lowest frequencies, depend on the mesh. The four-phonon rates are sampled at random, so the lifetime and share of a mode that is scattered mostly that way can be far off.", "Tunnelling between branches is in the conductivity, and is left out of the shares of the heat and of the medians.", "An element's sites are numbered in the order in which the structure lists them.", "Wavevectors q are in the reciprocal axes of the conventional cell.", "The remaining notes are on the crystal's structure and ground state.", "The gap in r²SCAN is typically 20 to 30% too narrow, by our tests."], "caution": "Some of these results are doubtful; see the notes after them.", "structure": {"cell": {"a": 11.433, "b": 11.853, "c": 11.655, "beta": 98.8}, "sites": [["La", "8f", 0.0253, 0.1383, 0.4294], ["La", "8f", 0.1411, 0.3571, 0.9302], ["La", "8f", 0.1915, 0.3327, 0.2575], ["Si", "4e", 0, 0.8725, 0.25], ["Si", "8f", 0.1683, 0.4023, 0.5595], ["O", "4e", 0, 0.248, 0.25], ["O", "8f", 0.0217, 0.0514, 0.637], ["O", "8f", 0.0595, 0.3123, 0.5389], ["O", "8f", 0.1155, 0.2077, 0.7898], ["O", "8f", 0.1293, 0.4818, 0.1197], ["O", "8f", 0.1659, 0.22, 0.0767], ["O", "8f", 0.2047, 0.4439, 0.4344], ["O", "8f", 0.2159, 0.1567, 0.3661]], "relaxed_in": "r²SCAN", "starting_structure": "a calculated one from the Materials Project"}, "values": {"conductivity_W_per_m_K": 1.1, "conductivity_by_axis_W_per_m_K": {"a": 1.3, "b": 0.98, "c": 1.1}, "isotopically_pure_conductivity_W_per_m_K": 1.2, "conductivity_in_100_nm_grains_W_per_m_K": 1.1, "conductivity_by_axis_within_one_100_nm_grain_W_per_m_K": {"a": 1.2, "b": 0.95, "c": 1.1}, "frequency_below_which_heat_is_carried_in_100_nm_grains_cm-1": {"50%": 44, "90%": 401}, "percent_of_heat_by_the_lowest_three_branches_in_100_nm_grains": 57, "lattice_thermal_diffusivity_mm2_per_s": 0.49, "isochoric_heat_capacity_MJ_per_m3_K": 2.33, "heat_carriers": {"median_free_path_nm": 7.8, "median_speed_km_per_s": 2.3, "median_lifetime_ps": 3.0, "percent_of_heat_capacity_that_carries_half_the_heat": 0.51}, "frequency_below_which_heat_is_carried_cm-1": {"50%": 38, "90%": 378}, "percent_of_heat_by_frequency_cm-1": {"0 to 50": 64, "50 to 100": 12, "100 to 150": 6, "150 to 200": 3, "200 to 250": 1, "250 to 300": 1, "300 to 350": 3, "350 to 400": 2, "400 to 450": 3, "450 to 500": 2, "over 500": 4}, "percent_of_heat_by_branch": {"1": 26, "2": 26, "3": 8, "4": 6, "5": 1, "6": 1, "7 to 144": 31}, "modes_that_carry_the_most_heat": [{"branch": 2, "at": "q = (1/5, 0, 0)", "equivalent_wavevectors": 2, "frequency_cm-1": 15, "speed_km_per_s": 2.6, "lifetime_ps": 31, "percent_of_heat": 5.8}, {"branch": 1, "at": "q = (1/5, 1/3, 0)", "equivalent_wavevectors": 4, "frequency_cm-1": 29, "speed_km_per_s": 3.3, "lifetime_ps": 4.5, "percent_of_heat": 4.1}, {"branch": 1, "at": "q = (1/5, 0, 0)", "equivalent_wavevectors": 2, "frequency_cm-1": 11, "speed_km_per_s": 2.4, "lifetime_ps": 24, "percent_of_heat": 3.6}, {"branch": 2, "at": "q = (0, 0, 1/3)", "equivalent_wavevectors": 2, "frequency_cm-1": 32, "speed_km_per_s": 3.2, "lifetime_ps": 6.4, "percent_of_heat": 3.5}, {"branch": 2, "at": "q = (1/5, 1/3, 0)", "equivalent_wavevectors": 4, "frequency_cm-1": 33, "speed_km_per_s": 2.7, "lifetime_ps": 5.7, "percent_of_heat": 3.4}, {"branch": 1, "at": "q = (0, 0, 1/3)", "equivalent_wavevectors": 2, "frequency_cm-1": 23, "speed_km_per_s": 2.3, "lifetime_ps": 12, "percent_of_heat": 3.3}, {"branch": 2, "at": "q = (0, 1/3, 0)", "equivalent_wavevectors": 2, "frequency_cm-1": 30, "speed_km_per_s": 2.7, "lifetime_ps": 7.9, "percent_of_heat": 3.0}, {"branch": 4, "at": "q = (0, 0, 1/3)", "equivalent_wavevectors": 2, "frequency_cm-1": 46, "speed_km_per_s": 4.1, "lifetime_ps": 2.7, "percent_of_heat": 2.5}], "heat_capacity_weighted_anharmonic_linewidth_percent_of_frequency": 7.2, "cubic_forces_at_classical_thermal_displacements_percent_of_harmonic": 20, "four_phonon_percent_of_heat_carrying_phonons_scattering": 28, "tunnelling_percent_of_conductivity": 58}, "ground_state": {"method": "r²SCAN", "program": "dft", "energy_above_hull_meV_per_atom": 76, "magnetic_order": "none"}, "notes_on_the_results": {"notes": ["The conductivity would be 21% higher without four-phonon scattering, and unchanged in the relaxation-time approximation.", "Our own correction for the longest sound waves, which phono3py's mesh samples poorly, gives 7% of the conductivity.", "The grains' walls are taken to scatter every phonon. The conductivity in grains includes 0.66 W/(m K) of tunnelling, which was calculated again with the walls' scattering added to the modes' widths. The values by axis within one grain include tunnelling.", "Tunnelling isn't calculated again for the mean values without four-phonon scattering and with one isotope of each element, but is held at 0.66 W/(m K).", "By the fitted force constants, the lowest optical mode at Γ is 47 cm⁻¹, with 76% of its kinetic energy on La (42% on La3 and 21% on La2) and 21% on O; and the lowest mode of the waves that double the cell, at the zone-boundary point q = (1, 0, 0), is 33 cm⁻¹, moving the atoms mostly along a, with 84% of its kinetic energy on La (31% on La1 and 29% on La3) and 13% on O. Under 40 cm⁻¹ the fit can be off by tens of cm⁻¹, and can hide a weak instability. A mode can be low because its atoms are heavy, so these shares needn't show which atom is held most loosely.", "At 600 K its phonons are strongly damped. Heat then also shifts their frequencies, which is left out, and can change the value by a third or more.", "A separate calculation of its harmonic spectrum, by frozen waves, found no imaginary mode at its own wavevectors.", "The remaining notes are on the crystal's structure and ground state.", "The crystal lies 76 meV per atom above another structure of this formula, one from the Materials Project in space group P2_1/c."]}, "run_times": {"this_property": ["Drawing of randomly displaced supercells: 7 s on 4 vCPUs (AMD EPYC).", "r²SCAN single point, 74 runs: from 13 s (144 atoms, 1 k-point) to 70 s (240 atoms, 2 k-points) on 16 vCPUs, summing to 41 min.", "r²SCAN DFPT permittivity and Born charges with their ground state (48 atoms, 16 k-points, further k-points of its own for the field's response): 40 s on 16 vCPUs (AMD EPYC).", "phono3py and FourPhonon, phonon Boltzmann transport with three-phonon scattering and randomly sampled four-phonon processes, after a fit of force constants to given forces (48 atoms, 90 three-phonon q-points): 26 min on 16 vCPUs (AMD EPYC).", "Together these used 18 vCPU-hours."]}}